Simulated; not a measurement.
{"formula": "CaMg7Cu5", "space_group": "Imm2", "property": "relaxed structure and formation energy", "method": {"name": "r²SCAN", "program": "dft", "known_error": "On alloys and other crystals with few anions or none in our tests, it missed measured formation enthalpies by 0.05 eV per atom and volumes by 1.5% on average. Its competing phases and elements may have used any of our builds. Put on one zero, their energies agreed within 0.13 meV per atom in nine of ten, but about one magnetic run in fifty ended in another state."}, "notes": ["A learned potential took the relaxation's first steps, and DFT finished it. No distortion of lower symmetry was looked for, except any that an order of spins or orbitals brings, so the crystal may be unstable against one.", "The hull is built from a list of measured and predicted phases of these elements, in the same method. Most of those were relaxed by a learned potential and then loosely by DFT, which in a few left the potential's cell as it was.", "In our tests the cohesive energies of 22 transition metals missed by 0.4 eV per atom on average, and a compound carries its elements' errors in proportion.", "The states at the Fermi level are averaged over about 0.1 eV.", "A label such as Mg1 counts that element's sites, in the structure's order.", "The formation energy is relative to fcc Ca, hcp Mg and fcc Cu.", "Our list of phases has no other structure of this formula, so none was compared."], "structure": {"cell": {"a": 5.286, "b": 9.313, "c": 9.364}, "sites": [["Ca", "2a", 0, 0, 0], ["Mg", "2a", 0, 0, 0.3271], ["Mg", "2a", 0, 0, 0.6455], ["Mg", "2b", 0, 0.5, 0.2569], ["Mg", "4d", 0, 0.2951, 0.491], ["Mg", "4d", 0, 0.3449, 0.9701], ["Cu", "2b", 0, 0.5, 0.7093], ["Cu", "8e", 0.2478, 0.2441, 0.2322]], "relaxed_in": "r²SCAN", "before_relaxation": {"source": "a calculated one from the Alexandria database", "space_group": "Imm2", "cell": {"a": 5.349, "b": 9.363, "c": 9.431}, "sites": [["Ca", "2a", 0, 0, 0], ["Mg", "2a", 0, 0, 0.3273], ["Mg", "2a", 0, 0, 0.647], ["Mg", "2b", 0, 0.5, 0.2577], ["Mg", "4d", 0, 0.295, 0.4905], ["Mg", "4d", 0, 0.3439, 0.9706], ["Cu", "2b", 0, 0.5, 0.7088], ["Cu", "8e", 0.2475, 0.2445, 0.2318]]}}, "values": {"formation_energy_eV_per_atom": -0.065, "energy_above_hull_meV_per_atom": 50, "cohesive_energy_eV_per_atom": 2.64, "band_gap_eV": 0.0, "states_at_fermi_level_per_eV_per_atom": 0.38, "unenhanced_sommerfeld_coefficient_mJ_per_K2_per_mol_of_atoms": 0.9, "density_g_per_cm3": 3.8, "volume_Å3_per_atom": 17.73, "magnetic_order": "none", "dimensions_of_bonding": 3, "is_polar": true, "nearest_neighbours_Å": {"Cu–Cu": 2.62, "Mg–Cu": 2.65, "Mg–Mg": 2.84, "Ca–Mg": 3.06}, "neighbours": {"Ca": "10 Mg at 3.06 to 3.49 Å and 10 Cu (2 at 3.29, 4 at 3.41 and 4 at 3.71 Å)", "Mg1": "6 Cu (4 at 2.77 and 2 at 2.86 Å), 7 Mg (1 at 2.98, 2 at 3.15 and 4 at 3.30 Å) and 1 Ca at 3.06 Å", "Mg2": "9 Mg at 2.84 to 3.43 Å, 4 Cu at 2.85 Å and 1 Ca at 3.32 Å", "Mg3": "4 Cu at 2.73 Å, 6 Mg (2 at 2.84, 2 at 2.91 and 2 at 3.05 Å) and 2 Ca at 3.49 Å [distorted icosahedron]", "Mg4": "5 Cu (2 at 2.65 and 3 at 2.80 Å), 5 Mg at 2.91 to 3.15 Å and 2 Ca at 3.26 Å [distorted icosahedron]", "Mg5": "5 Cu (2 at 2.73, 1 at 2.84 and 2 at 2.94 Å), 8 Mg at 2.89 to 3.43 Å and 1 Ca at 3.22 Å", "Cu1": "4 Cu at 2.64 Å, 6 Mg (2 at 2.80, 2 at 2.84 and 2 at 2.86 Å) and 2 Ca at 3.29 Å [distorted icosahedron]", "Cu2": "3 Cu (1 at 2.62, 1 at 2.64 and 1 at 2.67 Å), 7 Mg at 2.65 to 2.94 Å and 2 Ca at 3.41 and 3.71 Å [icosahedron]"}, "lowest_mixture_of_other_formulas": [{"formula": "MgCu2", "space_group": "Fd-3m", "share_of_atoms": 0.385, "formation_energy_eV_per_atom": -0.126, "structure_is_from": "the Materials Project"}, {"formula": "Mg2Cu", "space_group": "Fddd", "share_of_atoms": 0.385, "formation_energy_eV_per_atom": -0.095, "structure_is_from": "the Materials Project"}, {"formula": "CaMg2", "space_group": "P6_3/mmc", "share_of_atoms": 0.231, "formation_energy_eV_per_atom": -0.131, "structure_is_from": "the Materials Project"}], "energy_above_that_mixture_meV_per_atom": 50}, "notes_on_the_results": {"notes": ["No lower state came from starting with parallel spins."]}, "run_times": {"relaxation_and_ground_state": ["The learned potential PET-MAD, first guess at the structure, which DFT may not use (13 atoms): 17 s on 4 vCPUs (AMD EPYC).", "r²SCAN single point, 4 runs (13 atoms): from 22 s (45 k-points, spin-polarised) to 40 s (160 k-points, spin-polarised, light settings) on 4 vCPUs (AMD EPYC), summing to 2.0 min.", "r²SCAN single point (13 atoms, 384 k-points): 16 s on 16 vCPUs (AMD EPYC).", "r²SCAN relaxation (13 atoms, 160 k-points, 5 steps): 16 s on 16 vCPUs (AMD EPYC).", "r²SCAN single point with band energies (13 atoms, 180 k-points, bands at 204 k-points): 27 s on 16 vCPUs (AMD EPYC).", "Together these used 25 vCPU-minutes."]}}